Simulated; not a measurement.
{"material": "amorphous SiO₂/largely crystalline HfO₂ with an oxide layer of 75% Sn and 25% Ga", "family": "dipole layers between amorphous silica and largely crystalline hafnia", "design": {"dopant": "Sn", "codopant": "Ga", "share": 25}, "added_cations_1e14_per_cm2": {"Ga": 1.81, "Sn": 5.44}, "method": "Learned potentials made this structure. NEP89 quenched the two films, and PET-MAD relaxed them, and then, with every mass set to 25 u, melted the middle of the stack at 5000 K, held it at 3200 K for 4.5 ps, cooled it to 1400 K in 9 ps and then to 100 K, and relaxed it. r²SCAN at 500 eV (PAW, Γ point, dipole correction) then relaxed it for up to 12 steps, towards 0.12 eV/Å. Atoms tagged 0 stayed where the potentials put them, and those tagged 2 moved as one body. The undoped stacks' and crystalline oxides' values were calculated beforehand in the DFT code, with the same PAW files. A threshold shift is the vacuum step of a blank, which is the same stack with a layer of HfO₂, less this stack's.", "check_against_measurements": "This method missed its check: for six elements, differences between mean shifts were 0.32 V off, where 0.25 was allowed and predicting no change gives 0.44. That supports a large change's direction, and not its size. The other quantities are unchecked. No measured shift was compared for Ga. No measured shift was compared for Sn.", "limits": "There is no silicon channel, gate metal or fixed charge, and the layer was put at the interface by hand. The potentials have no explicit long-range electrostatics. PET-MAD's energies favour large dipoles more than r²SCAN's do, so it probably exaggerates differences between layers. The slab's free faces can set its gap. The melt's height is fixed by an assumed volume for each oxide, which the added thickness mostly repeats.", "note": "This is one small glass. Its step scatters from glass to glass by 0.6 to 1.2 V, depending on the layer, so only the mean of many is a prediction. A state's shares are as the DFT code divides it among the atoms, and another division would give other shares.", "zero_of_the_shifts": "The blank only adds HfO₂ to HfO₂, which should shift nothing, yet its vacuum step lies 0.26 ± 0.05 V from that of the stack with no layer, for an unknown cause. So the zero of these shifts is unsure by about that much, and those from the blank were mostly more negative than the measured ones.", "threshold_shift_of_all_cells_V": {"mean": 0.114, "standard_error": 0.069, "cells": 120, "mean_from_the_stack_with_no_layer": 0.375}, "r2SCAN": {"vacuum_step_hafnia_less_silica_eV": -3.017, "slab_gap_eV": 2.517, "highest_filled_state_shares": {"O": 0.96, "Si": 0.03, "Hf": 0.0, "Sn": 0.01, "Ga": 0.0}, "lowest_empty_state_shares": {"O": 0.58, "Si": 0.02, "Hf": 0.1, "Sn": 0.29, "Ga": 0.01}, "threshold_shift_V": 1.187, "largest_force_left_eV_per_angstrom": 0.149, "dopants": {"Ga": {"effective_coordination_number": 5.02, "oxygen_bond_angstrom": 1.951, "share_of_its_oxygens_on_Si": 0.22, "share_of_its_oxygens_on_Hf": 0.78}, "Sn": {"effective_coordination_number": 5.12, "oxygen_bond_angstrom": 2.033, "share_of_its_oxygens_on_Si": 0.38, "share_of_its_oxygens_on_Hf": 0.62}}, "Si_O_Si_bridges": 39, "oxygens_on_one_Si": 18, "O_O_bonds": 0}, "structure_from_the_learned_potentials": {"cell_angstrom": [10.5, 10.5, 29.0], "elements": "O O Si O O Si O O O O Si Si O Si O O Si Si Si O Si O O O Si Si O O O O Si Si O O O O Si O O O O O Si O Si Si O Si O O O O Si O O O O O O O O Si O Si Si Si O O Si O O O O O Hf O O O O O O Hf Hf Hf Hf O Hf Hf O O O O O O O Hf O Hf O O O O O O Hf O Hf Hf O O Hf O Hf O O O O O Hf Hf Hf O O Hf O O O Hf O O O Hf Hf O O Hf O O O O Hf Hf O O Sn O Sn O O O O O O Sn Sn O O O O Sn Ga O Ga O O Sn O", "tags": "10011100110111100111001010010100011010000001010000110001011001111111010121122121211112211111222221211221122211222122111111112222111221221211222211111111111111111111111", "positions_angstrom": [[1.045, 5.878, 12.179], [4.109, 6.675, 7.361], [1.584, 4.051, 7.884], [9.486, 1.8, 14.096], [3.868, 8.75, 12.228], [1.136, 4.519, 11.166], [2.352, 7.379, 5.608], [8.678, 5.124, 7.501], [3.11, 2.068, 9.848], [8.482, 3.316, 9.492], [1.629, 8.667, 6.328], [0.427, 5.9, 13.697], [7.194, 2.194, 18.9], [1.342, 9.558, 9.123], [2.099, 9.433, 14.054], [1.655, 8.47, 7.954], [7.398, 9.168, 8.417], [2.214, 9.033, 15.613], [8.769, 0.444, 13.541], [4.95, 6.764, 13.682], [3.836, 0.393, 6.186], [2.869, 3.189, 7.416], [5.069, 6.644, 10.978], [0.127, 3.354, 7.72], [5.029, 7.637, 12.249], [7.943, 5.652, 6.137], [7.91, 9.407, 5.317], [0.08, 9.261, 10.053], [6.96, 10.434, 7.497], [10.242, 4.497, 14.11], [5.672, 6.67, 7.781], [6.789, 10.482, 5.876], [5.194, 10.15, 5.636], [1.341, 0.56, 8.418], [1.513, 6.218, 14.826], [5.534, 3.272, 6.542], [9.188, 9.266, 10.893], [0.074, 8.82, 5.84], [6.182, 8.06, 8.476], [6.534, 6.389, 6.449], [7.602, 4.289, 5.265], [2.514, 9.981, 5.934], [3.943, 3.288, 6.186], [2.781, 9.856, 9.869], [9.007, 8.393, 6.043], [3.449, 9.951, 13.248], [3.984, 0.674, 7.791], [2.973, 6.073, 6.355], [8.116, 2.613, 7.168], [3.692, 1.853, 5.432], [9.985, 4.216, 11.3], [1.503, 4.526, 9.543], [9.042, 3.619, 8.015], [3.614, 4.779, 5.532], [7.008, 1.477, 5.232], [4.931, 4.058, 10.848], [8.846, 6.849, 5.49], [9.011, 7.795, 11.523], [9.722, 7.039, 14.031], [8.65, 8.45, 7.641], [5.913, 5.393, 8.749], [2.902, 0.776, 8.998], [7.399, 5.277, 10.923], [8.446, 3.986, 10.934], [6.484, 1.972, 12.458], [5.769, 5.29, 10.378], [7.306, 7.683, 14.942], [5.444, 2.951, 13.288], [7.038, 2.917, 6.002], [7.95, 9.599, 9.867], [1.665, 5.462, 7.106], [5.6, 1.448, 11.267], [0.569, 6.043, 23.762], [6.654, 7.392, 18.84], [5.389, 2.664, 18.102], [8.209, 7.784, 21.753], [5.488, 0.789, 21.948], [0.522, 7.747, 18.992], [8.253, 2.533, 23.708], [9.616, 9.608, 20.071], [0.563, 2.543, 23.767], [8.485, 7.938, 19.274], [2.687, 7.849, 19.595], [7.875, 7.048, 12.944], [2.783, 5.545, 16.14], [0.562, 9.546, 23.768], [6.961, 4.284, 23.335], [0.32, 9.646, 18.09], [7.094, 9.743, 19.539], [4.044, 4.33, 17.887], [8.896, 9.171, 17.623], [4.795, 0.672, 18.449], [8.209, 4.282, 21.75], [8.253, 9.529, 23.714], [5.488, 4.289, 21.945], [1.711, 7.794, 23.339], [0.238, 0.791, 21.951], [3.25, 0.768, 19.667], [2.959, 7.8, 21.752], [2.153, 2.219, 18.753], [9.007, 9.804, 14.645], [8.209, 0.781, 21.755], [5.488, 7.792, 21.947], [5.236, 6.122, 16.303], [0.175, 5.822, 18.226], [0.236, 7.794, 21.952], [4.373, 2.54, 22.234], [6.959, 7.784, 23.338], [4.238, 2.669, 20.067], [7.351, 5.174, 13.589], [1.709, 0.794, 23.342], [8.258, 6.028, 23.708], [9.624, 2.538, 22.236], [6.392, 4.532, 18.824], [5.812, 2.537, 23.762], [3.004, 9.545, 23.712], [9.182, 6.752, 17.276], [9.394, 2.523, 20.182], [8.177, 4.096, 19.587], [9.094, 8.16, 15.732], [2.869, 4.28, 19.572], [5.705, 9.397, 16.752], [3.747, 4.387, 14.952], [8.411, 0.748, 19.594], [2.96, 4.292, 21.749], [3.009, 6.044, 23.703], [3.007, 2.547, 23.711], [9.626, 6.038, 22.236], [3.229, 7.751, 15.837], [10.036, 1.047, 18.101], [4.039, 5.988, 20.116], [9.622, 9.541, 22.24], [6.958, 0.784, 23.339], [4.204, 9.439, 20.192], [5.816, 6.038, 23.759], [4.376, 6.041, 22.23], [9.161, 5.988, 19.92], [0.238, 4.289, 21.951], [0.901, 4.341, 19.537], [1.906, 9.797, 19.317], [1.714, 4.291, 23.337], [4.372, 9.541, 22.238], [5.811, 9.537, 23.766], [2.959, 0.798, 21.756], [0.397, 2.86, 18.1], [1.178, 4.374, 16.898], [5.296, 7.97, 15.338], [3.257, 0.929, 12.737], [5.039, 2.026, 16.305], [7.18, 0.87, 13.416], [4.626, 9.838, 14.472], [4.196, 7.88, 18.308], [0.711, 8.757, 16.269], [5.244, 6.093, 18.342], [5.653, 4.494, 14.612], [7.842, 2.956, 12.098], [2.745, 10.285, 16.534], [9.239, 10.413, 12.062], [7.163, 3.593, 15.615], [8.583, 3.545, 14.222], [5.548, 9.234, 18.663], [2.277, 6.182, 18.302], [4.539, 0.302, 16.171], [6.492, 8.311, 12.372], [9.314, 4.083, 17.967], [3.84, 2.515, 11.595], [2.154, 3.56, 11.954]]}, "structure_after_r2SCAN": {"cell_angstrom": [10.5, 10.5, 29.0], "elements": "O O Si O O Si O O O O Si Si O Si O O Si Si Si O Si O O O Si Si O O O O Si Si O O O O Si O O O O O Si O Si Si O Si O O O O Si O O O O O O O O Si O Si Si Si O O Si O O O O O Hf O O O O O O Hf Hf Hf Hf O Hf Hf O O O O O O O Hf O Hf O O O O O O Hf O Hf Hf O O Hf O Hf O O O O O Hf Hf Hf O O Hf O O O Hf O O O Hf Hf O O Hf O O O O Hf Hf O O Sn O Sn O O O O O O Sn Sn O O O O Sn Ga O Ga O O Sn O", "tags": "10011100110111100111001010010100011010000001010000110001011001111111010121122121211112211111222221211221122211222122111111112222111221221211222211111111111111111111111", "positions_angstrom": [[1.234, 5.8, 12.161], [4.109, 6.675, 7.361], [1.584, 4.051, 7.884], [9.646, 1.706, 14.03], [4.299, 8.98, 11.938], [1.25, 4.451, 11.156], [2.352, 7.379, 5.608], [8.678, 5.124, 7.501], [3.203, 2.093, 9.82], [8.516, 3.354, 9.502], [1.629, 8.667, 6.328], [0.675, 5.788, 13.687], [7.893, 2.149, 18.655], [1.374, 9.584, 9.089], [2.425, 9.322, 13.76], [1.655, 8.47, 7.954], [7.398, 9.168, 8.417], [2.562, 8.915, 15.301], [8.938, 0.353, 13.434], [5.152, 6.91, 13.469], [3.836, 0.393, 6.186], [2.869, 3.189, 7.416], [5.228, 6.715, 10.854], [0.127, 3.354, 7.72], [5.319, 7.754, 12.07], [7.943, 5.652, 6.137], [7.91, 9.407, 5.317], [0.103, 9.226, 9.955], [6.96, 10.434, 7.497], [10.541, 4.381, 14.204], [5.672, 6.67, 7.781], [6.789, 10.482, 5.876], [5.194, 10.15, 5.636], [1.365, 0.6, 8.423], [1.758, 6.191, 14.801], [5.534, 3.272, 6.542], [9.262, 9.18, 10.832], [0.074, 8.82, 5.84], [6.182, 8.06, 8.476], [6.534, 6.389, 6.449], [7.602, 4.289, 5.265], [2.514, 9.981, 5.934], [3.943, 3.288, 6.186], [2.786, 9.885, 9.875], [9.007, 8.393, 6.043], [3.749, 10.006, 13.051], [3.984, 0.674, 7.791], [2.973, 6.073, 6.355], [8.116, 2.613, 7.168], [3.692, 1.853, 5.432], [10.075, 4.203, 11.368], [1.542, 4.497, 9.54], [9.042, 3.619, 8.015], [3.614, 4.779, 5.532], [7.008, 1.477, 5.232], [5.072, 4.102, 10.943], [8.846, 6.849, 5.49], [9.221, 7.696, 11.478], [9.937, 6.878, 13.921], [8.65, 8.45, 7.641], [5.913, 5.393, 8.749], [2.925, 0.795, 8.997], [7.506, 5.278, 11.038], [8.551, 3.944, 10.963], [6.68, 1.811, 12.303], [5.871, 5.314, 10.371], [7.645, 7.551, 14.78], [5.664, 2.72, 13.204], [7.038, 2.917, 6.002], [7.969, 9.532, 9.887], [1.665, 5.462, 7.106], [5.747, 1.398, 11.104], [1.33, 5.98, 23.421], [7.285, 7.396, 18.462], [6.183, 2.669, 17.644], [8.97, 7.722, 21.412], [6.249, 0.726, 21.607], [1.276, 7.721, 18.595], [9.014, 2.47, 23.367], [10.335, 9.541, 19.77], [1.324, 2.48, 23.426], [9.144, 7.885, 18.982], [3.355, 7.816, 19.274], [8.075, 6.824, 12.796], [3.255, 5.536, 15.883], [1.322, 9.483, 23.428], [7.722, 4.221, 22.994], [1.075, 9.624, 17.709], [7.74, 9.709, 19.259], [4.757, 4.209, 17.583], [9.529, 9.233, 17.419], [5.427, 0.688, 17.977], [8.97, 4.219, 21.409], [9.014, 9.466, 23.373], [6.249, 4.226, 21.604], [2.472, 7.732, 22.998], [0.999, 0.728, 21.61], [3.976, 0.743, 19.34], [3.72, 7.737, 21.412], [2.787, 2.193, 18.586], [9.244, 9.747, 14.545], [8.97, 0.718, 21.414], [6.249, 7.729, 21.606], [5.602, 6.03, 16.026], [0.818, 5.778, 17.936], [0.997, 7.731, 21.612], [5.134, 2.477, 21.893], [7.72, 7.722, 22.997], [4.989, 2.598, 19.746], [7.559, 4.9, 13.769], [2.47, 0.731, 23.002], [9.019, 5.966, 23.367], [10.385, 2.475, 21.896], [7.094, 4.537, 18.518], [6.573, 2.474, 23.421], [3.765, 9.482, 23.372], [9.708, 6.766, 17.166], [10.18, 2.446, 19.803], [8.833, 4.026, 19.288], [9.447, 8.107, 15.56], [3.569, 4.199, 19.254], [6.176, 9.393, 16.425], [4.01, 4.363, 14.585], [9.123, 0.628, 19.196], [3.721, 4.229, 21.408], [3.77, 5.981, 23.362], [3.768, 2.484, 23.37], [10.387, 5.975, 21.895], [3.612, 7.701, 15.613], [10.728, 0.998, 17.726], [4.783, 5.921, 19.794], [10.383, 9.478, 21.899], [7.719, 0.721, 22.999], [4.953, 9.422, 19.84], [6.577, 5.975, 23.418], [5.137, 5.978, 21.89], [9.882, 5.936, 19.643], [0.999, 4.226, 21.61], [1.586, 4.359, 19.269], [2.603, 9.775, 19.043], [2.475, 4.228, 22.996], [5.133, 9.478, 21.897], [6.572, 9.474, 23.425], [3.72, 0.735, 21.415], [1.017, 2.81, 17.946], [1.821, 4.261, 16.705], [5.664, 7.933, 15.104], [3.439, 1.006, 12.714], [5.265, 2.092, 15.935], [7.346, 0.706, 13.287], [4.863, 9.855, 14.32], [4.828, 7.836, 17.979], [1.067, 8.613, 15.906], [5.883, 6.047, 18.021], [5.883, 3.98, 14.7], [7.998, 2.828, 12.029], [2.981, 10.151, 16.347], [9.414, 10.342, 11.975], [7.462, 3.339, 15.868], [8.868, 3.45, 14.301], [6.224, 9.166, 18.332], [2.975, 6.082, 18.044], [4.893, 0.296, 15.982], [6.849, 8.249, 12.238], [9.953, 4.056, 17.663], [3.999, 2.522, 11.529], [2.267, 3.486, 11.925]]}, "run_times": ["melt and quench of 2 cells with the learned potential PET-MAD, 64 runs (167 atoms): 2,105 to 6,058 s each on 4 vCPUs (AMD EPYC, Intel Xeon).", "r²SCAN relaxation, 128 runs (167 atoms): 113 to 1,350 s each on 16 vCPUs (AMD EPYC, Intel Xeon).", "HSE06 single point, 4 runs (167 atoms): 551 to 1,048 s each on 16 vCPUs (Intel Xeon)."]}